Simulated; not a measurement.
{"formula": "Gd3Zn11", "space_group": "Immm", "property": "Bader charges", "method": {"name": "r²SCAN, with Bader's analysis of the density", "program": "our DFT code", "known_error": "In our tests on over 100 crystals, our DFT code's and VASP's mean charges of an element differed by 0.01 e in the median, and by about 0.3 e at most, in perchlorates, where our DFT code's match a calculation with all the electrons."}, "notes": ["Sites are numbered by element in the order of the structure's list, and are given only where an element's atoms differ by 0.05 e or more.", "A Bader charge is not an oxidation state: in a salt it's usually smaller, and in an alloy it also counts how the atoms share the space.", "Our own script averages the atoms' charges, and gives any maximum of the density on a bond between two like atoms of a non-metal or metalloid to those atoms.", "Electrons between the atoms, as in an electride, count as an atom's unless the density has a maximum there.", "The remaining notes are on the crystal's structure and ground state.", "r²SCAN can choose the wrong magnetic order in a metal."], "values": {"mean_charges_e": {"Gd": 1.46, "Zn": -0.4}, "charges_of_unlike_sites_e": {"Zn1": -0.27, "Zn2": -0.2, "Zn3": -0.42, "Zn4": -0.5}, "mean_basin_volumes_Å3": {"Gd": 18.3, "Zn": 17.5}}, "structure": {"cell": {"a": 4.35, "b": 8.845, "c": 12.878}, "sites": [["Gd", "2a", 0, 0, 0], ["Gd", "4i", 0, 0, 0.2945], ["Zn", "2d", 0.5, 0, 0.5], ["Zn", "4h", 0, 0.1843, 0.5], ["Zn", "8l", 0, 0.2829, 0.1376], ["Zn", "8l", 0, 0.359, 0.3416]], "relaxed_in": "r²SCAN", "starting_structure": "a measured one from the Crystallography Open Database"}, "ground_state": {"method": "r²SCAN", "program": "our DFT code", "energy_above_hull_meV_per_atom": 0, "magnetic_order": "ferromagnetic"}, "run_times": {"this_property": ["Our DFT code, r²SCAN single point with Bader charges (14 atoms, 576 k-points, spin-polarised): 73 s on 16 vCPUs (AMD EPYC)."]}}